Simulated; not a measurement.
{"formula": "Rb2TcBr6", "space_group": "Fm-3m", "property": "relaxed structure and formation energy", "method": {"name": "r²SCAN+rVV10", "program": "dft"}, "notes": ["A learned potential took the relaxation's first steps, and DFT finished it. No distortion of lower symmetry was looked for, except any that an order of spins or orbitals brings, so the crystal may be unstable against one.", "The hull is built from a list of measured and predicted phases of these elements, in the same method. Most of those were relaxed by a learned potential and then loosely by DFT, which in a few left the potential's cell as it was.", "In our tests the cohesive energies of 22 transition metals missed by 0.4 eV per atom on average, and a compound carries its elements' errors in proportion.", "The density takes Tc's mass number as 98.", "The formation energy is relative to bcc Rb, hcp Tc and solid Br₂.", "Our list of phases has no other structure of this formula, so none was compared.", "Technetium has no stable isotope, so this crystal is radioactive.", "Its gap is called direct or indirect in the zone of the magnetic cell, which is twice as large as the crystal's primitive cell and folds its bands.", "Without a U, the gap in r²SCAN+rVV10 of a compound with moments on an open d shell can be several times too narrow.", "r²SCAN+rVV10 can choose the wrong magnetic order, or give one to a crystal that really has none."], "structure": {"cell": {"a": 10.409}, "sites": [["Rb", "8c", 0.25, 0.25, 0.25], ["Tc", "4a", 0, 0, 0], ["Br", "24e", 0.242, 0, 0]], "relaxed_in": "r²SCAN+rVV10", "before_relaxation": {"source": "a calculated one, made by putting other elements into a structure from the Materials Project or the Crystallography Open Database and relaxing it with the learned potential PET-OMat", "space_group": "Fm-3m", "cell": {"a": 10.814}, "sites": [["Rb", "8c", 0.25, 0.25, 0.25], ["Tc", "4a", 0, 0, 0], ["Br", "24e", 0.2342, 0, 0]]}}, "values": {"formation_energy_eV_per_atom": -1.313, "energy_above_hull_meV_per_atom": 0, "cohesive_energy_eV_per_atom": 3.22, "band_gap_eV": 1.78, "gap_is_direct": true, "least_direct_gap_eV": 1.78, "density_g_per_cm3": 4.41, "volume_Å3_per_atom": 31.33, "magnetic_order": "antiferromagnetic", "kind_of_order_is_decided_in_this_method": true, "net_moment_μB_per_formula_unit": 0.0, "dimensions_of_bonding": 3, "is_polar": false, "nearest_neighbours_Å": {"Tc–Br": 2.52, "Rb–Br": 3.68}, "neighbours": {"Rb": "12 Br at 3.68 Å [RbBr₁₂ cuboctahedron]", "Tc": "6 Br at 2.52 Å [TcBr₆ octahedron]", "Br": "1 Tc at 2.52 Å and 4 Rb at 3.68 Å"}, "lowest_mixture_of_other_formulas": [{"formula": "TcBr4", "space_group": "Pbca", "share_of_atoms": 0.556, "formation_energy_eV_per_atom": -0.566, "structure_is_from": "the Materials Project"}, {"formula": "RbBr", "space_group": "Pm-3m", "share_of_atoms": 0.444, "formation_energy_eV_per_atom": -1.985, "structure_is_from": "the Materials Project"}], "energy_above_that_mixture_meV_per_atom": -117}, "notes_on_the_results": {"notes": ["The RbBr in the mixture lies 3 meV per atom below its usual form, which is in space group Fm-3m (COD 9009737).", "The relaxed crystal is itself among the listed phases, one built by analogy with a form of K₂TcBr₆."], "on_the_method": {"known_error": "On compounds with a large volume per atom in our tests, it missed measured formation enthalpies by 0.06 eV per atom and volumes by 1.7% on average. Its competing phases and elements may have used any of our builds. Put on one zero, their energies agreed within 0.13 meV per atom in nine of ten, but about one magnetic run in fifty ended in another state."}}, "run_times": {"relaxation_and_ground_state": ["r²SCAN+rVV10 single point, 8 runs: from 5 s (9 atoms, 3×3×3 k-mesh, spin-polarised, light settings) to 21 s (18 atoms, 32 k-points, spin-polarised, light settings) on 4 vCPUs (Intel Xeon), summing to 94 s.", "r²SCAN+rVV10 single point (18 atoms, 64 k-points, spin-polarised): 11 s on 16 vCPUs (Intel Xeon).", "r²SCAN+rVV10 relaxation (9 atoms, 3×3×3 k-mesh, spin-polarised, 4 steps): 10 s on 4 vCPUs (Intel Xeon 6975P-C).", "r²SCAN+rVV10 single point with band energies, 2 runs (18 atoms, 64 k-points, spin-polarised): 54 s (bands at 29 k-points) and 73 s (bands at 23 k-points) on 4 vCPUs (Intel Xeon Platinum 8488C).", "Together these used 18 vCPU-minutes."]}}